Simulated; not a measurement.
{"material": "amorphous Ga₀.₇P₀.₃O₁.₈ on Si", "family": "amorphous insulators on silicon, germanium and other cubic channels", "design": {"channel": "Si", "host": "Ga", "guest": "P", "share": 0.3, "nitrogen": 0}, "what": "one periodic stack of amorphous Ga₀.₇P₀.₃O₁.₈ and Si(001), with two interfaces", "formula": "Ga32O99P14Si88", "method": "A stack is periodic, with two abrupt interfaces on Si(001), and has no native oxide, interlayer, hydrogen or fixed charge. The insulator has just enough extra anions to take the electrons of the faces' cut bonds. The insulator was melted and quenched between the faces by the learned potential PET-MAD, with every mass set to 25 u, under restraints that keep the channel whole, its back bonds free of anions, the anions apart and the film unpolarised. Then r²SCAN relaxed it for up to about eight steps at one k-point, with the channel's inner planes held, and lined up the two sides by the potentials at their atoms. The insulator's edges are medians over 6 cells of the glass alone, which PET-MAD quenched and r²SCAN relaxed. They are from PBE0 with 1/ε∞ of exact exchange, in one snapshot of PET-MAD's zero-point and 300 K vibrations. The channel's edges are HSE06's at r²SCAN's lattice, with the valence edge raised as spin–orbit coupling raises r²SCAN's. The code is our DFT code, but for the channel's lattice and spin–orbit shift and the glass's ε∞, which are VASP's.", "check_against_measurements": {"summary": "This method failed its check, against internal photoemission from one group on 12 channels and photoemission from seven groups on silicon. Between channels, a change in the insulator's conduction edge over the channel's valence edge was 0.68 eV off (root mean square), where 0.5 was allowed and predicting no change gives 0.70. A change of insulator was 0.69 eV off for electrons, against 0.64, and 0.87 for holes, against 0.92. Without silica, both were about twice as far off as predicting no change. Against internal photoemission, the conduction edges of insulators other than silica lay 0.5 eV too low on silicon, on average, and 0.5 eV too high on germanium. Barriers for holes were 0.7 eV too high on average, and Al₂O₃'s and HfO₂'s on silicon 0.9 to 2.3 eV too high. Nine of the alloy channels weren't compared, SiGe among them. The channel's gap, which the barrier for electrons subtracts, is unchecked, as are the density, the permittivity and the bonds.", "properties": {}}, "caveats": ["The potential feels no long-range field, and it sets where the ions near the interface end up, and so the interface's dipole. Melting eight pairs again in r²SCAN moved their mean barriers by up to 0.7 eV, and the standard errors leave that out.", "A stack has a gap if r²SCAN gives it over 0.3 eV at its one k-point. The others are averaged in, and the mean is unsound if they are the majority.", "By our own rule, a cell is partly crystallised if its cations' strongest Bragg peak is over half a perfect crystal's. Glassy ones have 0.15 to 0.4 of it, and some lie between.", "The hybrid's gaps of these glasses can miss those of real films by about 2 eV either way. Silica's is 9.9 eV against a measured 8.9 (Afanas'ev and Stesmans, 2000)."], "this_stack": {"electron_barrier_ev": null, "hole_barrier_ev": null, "r2scan_gap_at_one_k_point_ev": 0.08}, "mean_of_all_stacks": {"electron_barrier_ev": null, "hole_barrier_ev": null, "percent_with_a_gap": 30.0}, "partly_crystallised": false, "strongest_bragg_peak_of_the_cations": 0.21, "mean_atom_of_the_channel_faces": {"bonds_to_insulator_anions": 2.062, "bonds_to_insulator_cations": 0.0, "bonds_along_the_face": 0.0, "share_with_under_four_bonds": 0.0}, "largest_force_left_ev_angstrom": 0.153, "quench_ps": 14.4, "structure_from_learned_potential": {"lattice_angstrom": [[10.88, 0.0, 0.0], [0.0, 10.88, 0.0], [0.0, 0.0, 32.417]], "sites_fractional": [["Si", 0.9693, 0.9709, 0.4214], ["Si", 0.2821, 0.278, 0.4193], ["Si", 0.0025, 0.5009, 0.4095], ["Si", 0.2054, 0.7023, 0.4193], ["Si", 0.5271, 0.9998, 0.4357], ["Si", 0.7956, 0.3014, 0.4233], ["Si", 0.4888, 0.4832, 0.4181], ["Si", 0.7606, 0.7723, 0.4119], ["Si", 0.1349, 0.3707, 0.375], ["Si", 0.3866, 0.1218, 0.3802], ["Si", 0.1238, 0.8723, 0.3813], ["Si", 0.3716, 0.6239, 0.3791], ["Si", 0.6367, 0.3781, 0.3788], ["Si", 0.8768, 0.1328, 0.3825], ["Si", 0.6172, 0.8875, 0.3758], ["Si", 0.8714, 0.6283, 0.3729], ["Si", 0.0022, 0.2461, 0.3363], ["Si", 0.2527, 0.0009, 0.3385], ["Si", 0.0026, 0.7547, 0.3349], ["Si", 0.2535, 0.5011, 0.3343], ["Si", 0.5055, 0.2497, 0.3372], ["Si", 0.752, 0.0083, 0.3368], ["Si", 0.4972, 0.7519, 0.3367], ["Si", 0.7484, 0.501, 0.3336], ["Si", 0.125, 0.125, 0.2937], ["Si", 0.375, 0.375, 0.2937], ["Si", 0.125, 0.625, 0.2937], ["Si", 0.375, 0.875, 0.2937], ["Si", 0.625, 0.125, 0.2937], ["Si", 0.875, 0.375, 0.2937], ["Si", 0.625, 0.625, 0.2937], ["Si", 0.875, 0.875, 0.2937], ["Si", 0.0, 0.0, 0.2517], ["Si", 0.25, 0.25, 0.2517], ["Si", 0.0, 0.5, 0.2517], ["Si", 0.25, 0.75, 0.2517], ["Si", 0.5, 0.0, 0.2517], ["Si", 0.75, 0.25, 0.2517], ["Si", 0.5, 0.5, 0.2517], ["Si", 0.75, 0.75, 0.2517], ["Si", 0.125, 0.375, 0.2098], ["Si", 0.375, 0.125, 0.2098], ["Si", 0.125, 0.875, 0.2098], ["Si", 0.375, 0.625, 0.2098], ["Si", 0.625, 0.375, 0.2098], ["Si", 0.875, 0.125, 0.2098], ["Si", 0.625, 0.875, 0.2098], ["Si", 0.875, 0.625, 0.2098], ["Si", 0.0, 0.25, 0.1678], ["Si", 0.25, 0.0, 0.1678], ["Si", 0.0, 0.75, 0.1678], ["Si", 0.25, 0.5, 0.1678], ["Si", 0.5, 0.25, 0.1678], ["Si", 0.75, 0.0, 0.1678], ["Si", 0.5, 0.75, 0.1678], ["Si", 0.75, 0.5, 0.1678], ["Si", 0.125, 0.125, 0.1259], ["Si", 0.375, 0.375, 0.1259], ["Si", 0.125, 0.625, 0.1259], ["Si", 0.375, 0.875, 0.1259], ["Si", 0.625, 0.125, 0.1259], ["Si", 0.875, 0.375, 0.1259], ["Si", 0.625, 0.625, 0.1259], ["Si", 0.875, 0.875, 0.1259], ["Si", 0.0047, 0.999, 0.0836], ["Si", 0.2506, 0.2476, 0.0839], ["Si", 0.0018, 0.4995, 0.0844], ["Si", 0.2543, 0.7414, 0.0838], ["Si", 0.5034, 0.0005, 0.083], ["Si", 0.7537, 0.2455, 0.0813], ["Si", 0.503, 0.5007, 0.081], ["Si", 0.7438, 0.7503, 0.0838], ["Si", 0.129, 0.3763, 0.0424], ["Si", 0.3752, 0.1228, 0.0418], ["Si", 0.1255, 0.8629, 0.0443], ["Si", 0.3742, 0.6234, 0.0365], ["Si", 0.6289, 0.3726, 0.0388], ["Si", 0.8913, 0.1255, 0.0383], ["Si", 0.6259, 0.8761, 0.0387], ["Si", 0.866, 0.6176, 0.0452], ["Si", 0.0005, 0.2758, 0.995], ["Si", 0.2619, 0.9754, 0.0037], ["Si", 0.9777, 0.7521, 0.0052], ["Si", 0.2653, 0.4718, 0.9958], ["Si", 0.4785, 0.2679, 0.9992], ["Si", 0.7892, 0.9705, 0.0009], ["Si", 0.473, 0.7784, 0.9963], ["Si", 0.7809, 0.4744, 0.9972], ["O", 0.8257, 0.5169, 0.6735], ["Ga", 0.0847, 0.6054, 0.5858], ["Ga", 0.0828, 0.7305, 0.6581], ["P", 0.4948, 0.1337, 0.5672], ["O", 0.627, 0.2706, 0.8023], ["O", 0.0998, 0.1889, 0.7573], ["O", 0.2263, 0.7939, 0.8371], ["Ga", 0.3273, 0.6321, 0.7069], ["Ga", 0.3234, 0.1218, 0.4885], ["O", 0.8348, 0.0164, 0.7059], ["O", 0.4713, 0.6286, 0.7301], ["O", 0.6406, 0.6431, 0.6479], ["O", 0.955, 0.3015, 0.6379], ["O", 0.6291, 0.9388, 0.6809], ["Ga", 0.7417, 0.5395, 0.8987], ["P", 0.076, 0.2259, 0.641], ["Ga", 0.1754, 0.4569, 0.6765], ["O", 0.5018, 0.1369, 0.8727], ["O", 0.0719, 0.2523, 0.9509], ["Ga", 0.1964, 0.0712, 0.5777], ["O", 0.0126, 0.6098, 0.8113], ["O", 0.9984, 0.0081, 0.4703], ["Ga", 0.9268, 0.7289, 0.8428], ["O", 0.7569, 0.5458, 0.4978], ["O", 0.0228, 0.7608, 0.6039], ["O", 0.6101, 0.4045, 0.8889], ["O", 0.8726, 0.8588, 0.428], ["O", 0.6456, 0.6963, 0.7943], ["Ga", 0.5948, 0.2476, 0.9082], ["Ga", 0.1839, 0.3482, 0.9129], ["O", 0.7617, 0.2012, 0.9065], ["P", 0.1496, 0.8326, 0.8766], ["O", 0.2145, 0.8057, 0.7601], ["Ga", 0.9621, 0.4727, 0.8432], ["O", 0.645, 0.6785, 0.8872], ["P", 0.2891, 0.8507, 0.7981], ["Ga", 0.1485, 0.541, 0.7836], ["O", 0.2513, 0.9683, 0.4808], ["O", 0.2488, 0.7579, 0.6774], ["O", 0.1, 0.6, 0.4326], ["O", 0.7461, 0.0288, 0.9562], ["O", 0.8217, 0.9481, 0.6173], ["O", 0.4173, 0.7976, 0.7976], ["O", 0.1874, 0.5398, 0.7273], ["Ga", 0.8712, 0.3566, 0.6832], ["O", 0.5151, 0.5121, 0.82], ["O", 0.889, 0.3743, 0.986], ["Ga", 0.6611, 0.0145, 0.631], ["O", 0.9063, 0.4036, 0.4325], ["O", 0.1745, 0.0409, 0.9715], ["O", 0.7506, 0.3999, 0.5741], ["P", 0.6181, 0.2608, 0.6751], ["O", 0.0715, 0.0582, 0.5395], ["Ga", 0.5975, 0.6689, 0.5777], ["O", 0.714, 0.8512, 0.7447], ["Ga", 0.3452, 0.211, 0.8548], ["O", 0.6665, 0.0027, 0.4548], ["O", 0.6228, 0.9269, 0.8116], ["P", 0.0055, 0.287, 0.7648], ["O", 0.4703, 0.1122, 0.4637], ["O", 0.5496, 0.5404, 0.462], ["Ga", 0.3782, 0.5124, 0.8544], ["O", 0.6887, 0.1753, 0.6437], ["O", 0.2495, 0.6477, 0.582], ["O", 0.2848, 0.9888, 0.8033], ["Ga", 0.5805, 0.9847, 0.8636], ["O", 0.5916, 0.1425, 0.5343], ["O", 0.3775, 0.8314, 0.5257], ["O", 0.7955, 0.4654, 0.8456], ["O", 0.3281, 0.2336, 0.8004], ["O", 0.0189, 0.8558, 0.8612], ["O", 0.7713, 0.6817, 0.5776], ["P", 0.6988, 0.8232, 0.7936], ["O", 0.3855, 0.383, 0.4322], ["O", 0.6112, 0.3848, 0.6528], ["O", 0.5341, 0.2097, 0.9579], ["O", 0.2742, 0.0439, 0.7169], ["O", 0.0662, 0.4507, 0.8872], ["O", 0.2257, 0.2305, 0.4634], ["Ga", 0.7215, 0.2179, 0.7628], ["O", 0.8505, 0.7424, 0.6679], ["O", 0.3585, 0.1129, 0.5476], ["O", 0.9265, 0.8765, 0.5309], ["O", 0.0469, 0.8697, 0.6875], ["Ga", 0.9328, 0.9708, 0.663], ["O", 0.7426, 0.9853, 0.8818], ["O", 0.1978, 0.9484, 0.8954], ["O", 0.3725, 0.369, 0.9862], ["P", 0.521, 0.7243, 0.9033], ["O", 0.0529, 0.3835, 0.7979], ["O", 0.2003, 0.4874, 0.9498], ["O", 0.2024, 0.1916, 0.8884], ["Ga", 0.2643, 0.1244, 0.7655], ["O", 0.8295, 0.8223, 0.8101], ["Ga", 0.2075, 0.8986, 0.71], ["Ga", 0.0603, 0.594, 0.9216], ["Ga", 0.829, 0.523, 0.5497], ["Ga", 0.7043, 0.1226, 0.4921], ["O", 0.368, 0.8809, 0.9849], ["Ga", 0.3229, 0.8103, 0.5791], ["P", 0.7063, 0.9729, 0.7188], ["O", 0.5831, 0.6875, 0.5201], ["O", 0.6549, 0.0709, 0.7467], ["P", 0.3345, 0.8554, 0.4821], ["O", 0.943, 0.0552, 0.9141], ["O", 0.8839, 0.2327, 0.7797], ["O", 0.5104, 0.518, 0.5829], ["O", 0.905, 0.6259, 0.8882], ["O", 0.7386, 0.533, 0.9543], ["O", 0.1626, 0.7169, 0.9021], ["O", 0.3311, 0.5172, 0.6611], ["Ga", 0.3822, 0.5837, 0.613], ["O", 0.7326, 0.2888, 0.708], ["O", 0.2613, 0.7436, 0.466], ["P", 0.6464, 0.6213, 0.4847], ["O", 0.884, 0.86, 0.9879], ["O", 0.2917, 0.5662, 0.8088], ["O", 0.9931, 0.5335, 0.5484], ["O", 0.078, 0.5618, 0.6445], ["O", 0.6891, 0.719, 0.4535], ["O", 0.4147, 0.641, 0.8908], ["O", 0.4618, 0.742, 0.6034], ["O", 0.5104, 0.214, 0.6966], ["P", 0.7674, 0.6366, 0.6628], ["Ga", 0.6404, 0.4053, 0.8318], ["O", 0.1619, 0.2916, 0.6718], ["O", 0.4981, 0.8569, 0.8888], ["P", 0.9597, 0.0081, 0.5166], ["O", 0.2377, 0.9323, 0.602], ["O", 0.5265, 0.726, 0.9518], ["O", 0.5245, 0.0224, 0.5957], ["O", 0.3377, 0.3712, 0.8808], ["O", 0.0277, 0.6607, 0.9708], ["P", 0.8046, 0.0687, 0.9138], ["Ga", 0.1136, 0.0854, 0.9222], ["Ga", 0.4819, 0.6414, 0.7848], ["O", 0.0454, 0.095, 0.6543], ["Ga", 0.8765, 0.8182, 0.582], ["O", 0.8472, 0.0897, 0.5223], ["O", 0.4464, 0.8737, 0.4529], ["O", 0.1451, 0.2185, 0.5995], ["Ga", 0.603, 0.381, 0.5959], ["O", 0.4858, 0.2553, 0.5903], ["O", 0.736, 0.2655, 0.4668], ["O", 0.9814, 0.368, 0.7258]]}, "structure_after_r2scan": {"lattice_angstrom": [[10.88, 0.0, 0.0], [0.0, 10.88, 0.0], [0.0, 0.0, 32.417]], "sites_fractional": [["Si", 0.9623, 0.9693, 0.4218], ["Si", 0.2783, 0.2798, 0.4183], ["Si", 0.9993, 0.4999, 0.4099], ["Si", 0.1994, 0.7036, 0.4196], ["Si", 0.5204, 0.0025, 0.4311], ["Si", 0.7893, 0.3033, 0.4232], ["Si", 0.4844, 0.4836, 0.4166], ["Si", 0.7603, 0.7678, 0.4119], ["Si", 0.1307, 0.3707, 0.3749], ["Si", 0.3848, 0.1213, 0.3816], ["Si", 0.1194, 0.8737, 0.3816], ["Si", 0.3671, 0.6261, 0.3793], ["Si", 0.6341, 0.3801, 0.378], ["Si", 0.8714, 0.132, 0.3833], ["Si", 0.6153, 0.8817, 0.3765], ["Si", 0.871, 0.6268, 0.3727], ["Si", 0.9992, 0.244, 0.3365], ["Si", 0.2523, 0.0005, 0.3387], ["Si", 0.0014, 0.754, 0.3348], ["Si", 0.2516, 0.5003, 0.3344], ["Si", 0.5034, 0.2487, 0.3373], ["Si", 0.7495, 0.0049, 0.3371], ["Si", 0.4962, 0.7498, 0.3361], ["Si", 0.748, 0.5009, 0.3332], ["Si", 0.125, 0.125, 0.2937], ["Si", 0.375, 0.375, 0.2937], ["Si", 0.125, 0.625, 0.2937], ["Si", 0.375, 0.875, 0.2937], ["Si", 0.625, 0.125, 0.2937], ["Si", 0.875, 0.375, 0.2937], ["Si", 0.625, 0.625, 0.2937], ["Si", 0.875, 0.875, 0.2937], ["Si", 0.0, 0.0, 0.2517], ["Si", 0.25, 0.25, 0.2517], ["Si", 0.0, 0.5, 0.2517], ["Si", 0.25, 0.75, 0.2517], ["Si", 0.5, 0.0, 0.2517], ["Si", 0.75, 0.25, 0.2517], ["Si", 0.5, 0.5, 0.2517], ["Si", 0.75, 0.75, 0.2517], ["Si", 0.125, 0.375, 0.2098], ["Si", 0.375, 0.125, 0.2098], ["Si", 0.125, 0.875, 0.2098], ["Si", 0.375, 0.625, 0.2098], ["Si", 0.625, 0.375, 0.2098], ["Si", 0.875, 0.125, 0.2098], ["Si", 0.625, 0.875, 0.2098], ["Si", 0.875, 0.625, 0.2098], ["Si", 0.0, 0.25, 0.1678], ["Si", 0.25, 0.0, 0.1678], ["Si", 0.0, 0.75, 0.1678], ["Si", 0.25, 0.5, 0.1678], ["Si", 0.5, 0.25, 0.1678], ["Si", 0.75, 0.0, 0.1678], ["Si", 0.5, 0.75, 0.1678], ["Si", 0.75, 0.5, 0.1678], ["Si", 0.125, 0.125, 0.1259], ["Si", 0.375, 0.375, 0.1259], ["Si", 0.125, 0.625, 0.1259], ["Si", 0.375, 0.875, 0.1259], ["Si", 0.625, 0.125, 0.1259], ["Si", 0.875, 0.375, 0.1259], ["Si", 0.625, 0.625, 0.1259], ["Si", 0.875, 0.875, 0.1259], ["Si", 0.0019, 0.0017, 0.084], ["Si", 0.2491, 0.249, 0.0847], ["Si", 0.9999, 0.5012, 0.0848], ["Si", 0.251, 0.7444, 0.084], ["Si", 0.5026, 0.0016, 0.084], ["Si", 0.7503, 0.2488, 0.0818], ["Si", 0.4999, 0.5029, 0.0814], ["Si", 0.7436, 0.7508, 0.0842], ["Si", 0.1249, 0.3758, 0.0433], ["Si", 0.3748, 0.125, 0.0436], ["Si", 0.1234, 0.8684, 0.0448], ["Si", 0.3691, 0.6249, 0.0368], ["Si", 0.6243, 0.3753, 0.0391], ["Si", 0.885, 0.1283, 0.039], ["Si", 0.6231, 0.8771, 0.0399], ["Si", 0.8667, 0.6211, 0.045], ["Si", 0.9913, 0.279, 0.9971], ["Si", 0.2611, 0.9825, 0.0057], ["Si", 0.9765, 0.7599, 0.006], ["Si", 0.2591, 0.472, 0.997], ["Si", 0.4722, 0.2699, 0.0009], ["Si", 0.7833, 0.9735, 0.0025], ["Si", 0.4673, 0.7835, 0.999], ["Si", 0.7756, 0.4796, 0.9991], ["O", 0.8052, 0.5229, 0.6836], ["Ga", 0.0675, 0.6326, 0.591], ["Ga", 0.0439, 0.7468, 0.666], ["P", 0.4836, 0.1523, 0.568], ["O", 0.6017, 0.2918, 0.8026], ["O", 0.0786, 0.1863, 0.7642], ["O", 0.2476, 0.8205, 0.8445], ["Ga", 0.3055, 0.6456, 0.7093], ["Ga", 0.3251, 0.129, 0.4865], ["O", 0.8122, 0.0361, 0.7093], ["O", 0.4454, 0.6169, 0.733], ["O", 0.6306, 0.6658, 0.6569], ["O", 0.9402, 0.3195, 0.6399], ["O", 0.6078, 0.9579, 0.6846], ["Ga", 0.7303, 0.5502, 0.9012], ["P", 0.0608, 0.2425, 0.6423], ["Ga", 0.155, 0.4745, 0.6783], ["O", 0.4898, 0.1452, 0.8739], ["O", 0.0564, 0.2519, 0.9517], ["Ga", 0.1801, 0.0913, 0.5739], ["O", 0.9937, 0.611, 0.812], ["O", 0.9926, 0.0082, 0.4708], ["Ga", 0.9153, 0.734, 0.8437], ["O", 0.736, 0.5406, 0.5043], ["O", 0.0004, 0.7833, 0.6103], ["O", 0.5951, 0.4108, 0.8923], ["O", 0.8695, 0.8545, 0.4301], ["O", 0.622, 0.7006, 0.7923], ["Ga", 0.585, 0.253, 0.9107], ["Ga", 0.1658, 0.3455, 0.9149], ["O", 0.7516, 0.2059, 0.9085], ["P", 0.1401, 0.8291, 0.8774], ["O", 0.173, 0.8418, 0.7702], ["Ga", 0.9441, 0.4782, 0.8461], ["O", 0.6308, 0.6851, 0.8881], ["P", 0.2772, 0.8725, 0.8008], ["Ga", 0.132, 0.5429, 0.7866], ["O", 0.2466, 0.9776, 0.4814], ["O", 0.2146, 0.7722, 0.6865], ["O", 0.096, 0.5995, 0.4334], ["O", 0.7368, 0.0297, 0.9573], ["O", 0.8006, 0.964, 0.6219], ["O", 0.3945, 0.8078, 0.7886], ["O", 0.1671, 0.5477, 0.7304], ["Ga", 0.8538, 0.3621, 0.6861], ["O", 0.4941, 0.526, 0.8253], ["O", 0.8845, 0.3812, 0.9868], ["Ga", 0.64, 0.0316, 0.634], ["O", 0.901, 0.405, 0.4333], ["O", 0.1816, 0.0611, 0.9741], ["O", 0.7416, 0.4329, 0.5875], ["P", 0.5972, 0.274, 0.6783], ["O", 0.0497, 0.0863, 0.5386], ["Ga", 0.5767, 0.6908, 0.5741], ["O", 0.6972, 0.8639, 0.7469], ["Ga", 0.3313, 0.2191, 0.8568], ["O", 0.6626, 0.0067, 0.4504], ["O", 0.6024, 0.926, 0.8149], ["P", 0.9862, 0.2874, 0.7689], ["O", 0.4777, 0.1111, 0.4674], ["O", 0.5431, 0.5383, 0.4614], ["Ga", 0.3574, 0.5243, 0.8595], ["O", 0.6702, 0.1937, 0.6459], ["O", 0.2323, 0.6702, 0.5849], ["O", 0.2922, 0.0103, 0.807], ["Ga", 0.5664, 0.9917, 0.8665], ["O", 0.5869, 0.1552, 0.5374], ["O", 0.3694, 0.8372, 0.5253], ["O", 0.7773, 0.4745, 0.8477], ["O", 0.3091, 0.2545, 0.8031], ["O", 0.0219, 0.8579, 0.8536], ["O", 0.7478, 0.7085, 0.5785], ["P", 0.6784, 0.8258, 0.7952], ["O", 0.383, 0.383, 0.4317], ["O", 0.5814, 0.3991, 0.6577], ["O", 0.5258, 0.2078, 0.9595], ["O", 0.258, 0.0568, 0.721], ["O", 0.0456, 0.4477, 0.8898], ["O", 0.2228, 0.2361, 0.4633], ["Ga", 0.6998, 0.2301, 0.7661], ["O", 0.8489, 0.7439, 0.676], ["O", 0.3495, 0.1319, 0.5475], ["O", 0.9222, 0.8921, 0.5349], ["O", 0.0211, 0.8941, 0.6931], ["Ga", 0.9124, 0.9941, 0.6664], ["O", 0.7298, 0.9921, 0.8826], ["O", 0.1676, 0.9302, 0.9071], ["O", 0.3656, 0.3695, 0.9861], ["P", 0.5098, 0.7319, 0.9065], ["O", 0.0341, 0.3867, 0.8008], ["O", 0.1872, 0.4864, 0.9514], ["O", 0.1912, 0.1876, 0.8901], ["Ga", 0.2521, 0.1402, 0.7689], ["O", 0.8085, 0.8192, 0.8118], ["Ga", 0.1776, 0.917, 0.7169], ["Ga", 0.0501, 0.5912, 0.924], ["Ga", 0.8132, 0.5447, 0.5554], ["Ga", 0.6769, 0.1289, 0.4884], ["O", 0.3646, 0.8863, 0.986], ["Ga", 0.3075, 0.83, 0.5778], ["P", 0.6853, 0.988, 0.7227], ["O", 0.5661, 0.6931, 0.5172], ["O", 0.6342, 0.0807, 0.7526], ["P", 0.3271, 0.8623, 0.4813], ["O", 0.9315, 0.0564, 0.9144], ["O", 0.8619, 0.2391, 0.784], ["O", 0.4966, 0.5395, 0.5864], ["O", 0.8927, 0.6329, 0.8894], ["O", 0.7328, 0.5401, 0.9562], ["O", 0.1449, 0.6978, 0.8928], ["O", 0.3083, 0.5395, 0.6617], ["Ga", 0.3668, 0.6073, 0.6147], ["O", 0.7126, 0.2992, 0.711], ["O", 0.2507, 0.7509, 0.4665], ["P", 0.6364, 0.6194, 0.4848], ["O", 0.8811, 0.8667, 0.9889], ["O", 0.272, 0.579, 0.8128], ["O", 0.9754, 0.5624, 0.5534], ["O", 0.0547, 0.5807, 0.6487], ["O", 0.6941, 0.7093, 0.4542], ["O", 0.4009, 0.6489, 0.8963], ["O", 0.4472, 0.7636, 0.6036], ["O", 0.4937, 0.2185, 0.6998], ["P", 0.7551, 0.6451, 0.6716], ["Ga", 0.6198, 0.4186, 0.8356], ["O", 0.1498, 0.3096, 0.6718], ["O", 0.4851, 0.8638, 0.8917], ["P", 0.9446, 0.0212, 0.5157], ["O", 0.2201, 0.9524, 0.5987], ["O", 0.5246, 0.734, 0.9543], ["O", 0.5063, 0.0428, 0.5983], ["O", 0.3166, 0.3784, 0.8828], ["O", 0.0327, 0.6823, 0.9688], ["P", 0.7935, 0.0726, 0.9154], ["Ga", 0.1017, 0.0856, 0.9263], ["Ga", 0.4552, 0.6447, 0.787], ["O", 0.0279, 0.1149, 0.6583], ["Ga", 0.8585, 0.8395, 0.5845], ["O", 0.8267, 0.0939, 0.5181], ["O", 0.4375, 0.8776, 0.4521], ["O", 0.1264, 0.2316, 0.6007], ["Ga", 0.5869, 0.4017, 0.6005], ["O", 0.4742, 0.2759, 0.59], ["O", 0.7215, 0.2734, 0.4661], ["O", 0.966, 0.3614, 0.7284]]}, "definitions": "The barrier for holes is the channel's valence edge less the insulator's, and that for electrons is the insulator's conduction edge less the channel's. By our own rule, the glass's valence edge passes over one filled level for every 20 anions, which in oxides usually puts it 0.2 to 0.7 eV under the highest, and with nitrogen can put it further. Its conduction edge passes over up to as many empty levels that are spread over fewer than ten atoms.", "notes_on_the_results": {"why_null": "Most of this design's stacks have no gap, so charge can cross their interfaces and pin the line-up. The mean barriers are left null, as are those of each stack with no gap."}, "run_times": ["r²SCAN and HSE06 on the channel's crystal in our DFT code (8 atoms): 26 s on 16 vCPUs (Intel Xeon).", "melt, quench and vibrations of the glass with PET-MAD, 6 runs (112 atoms): 981 to 3,037 s each on 4 vCPUs (AMD EPYC, Intel Xeon).", "r²SCAN relaxation of the glass in our DFT code, 6 runs (112 atoms): 212 to 988 s each on 16 vCPUs (AMD EPYC, Intel Xeon).", "levels of the glass in our DFT code, once with HSE06 and twice with dielectric-dependent PBE0, 6 runs (112 atoms): 324 to 990 s each on 16 vCPUs (AMD EPYC, Intel Xeon).", "melt and quench of the insulator on the channel with PET-MAD, 10 runs (233 atoms): 658 to 1,664 s each on 16 vCPUs (AMD EPYC, Intel Xeon).", "r²SCAN relaxation of the stack in our DFT code, 10 runs (233 atoms): 128 to 502 s each on 16 vCPUs (AMD EPYC, Intel Xeon)."]}